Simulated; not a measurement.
{"formula": "Rb3BrCl6", "space_group": "Pbam", "property": "electric field gradients and quadrupole couplings", "method": {"name": "r²SCAN+rVV10", "program": "dft", "known_error": "In our tests on 74 crystals, 83 quadrupole couplings of various elements lay typically 10% from the measured ones, and within 25% four times in five, though small ones can be far off."}, "notes": ["The gradients are for atoms at rest. Vzz is the tensor's principal value of largest size. A coupling is the size of eQVzz/h, for the isotope's tabulated quadrupole moment Q (Stone, IAEA, INDC(NDS)-0833, 2021). A site's number counts its element's sites in the structure's order.", "The remaining notes are on the crystal's structure and ground state.", "The gap of a halide in r²SCAN+rVV10 is typically 25 to 35% too narrow, by our tests."], "caution": "Some of these results are doubtful; see the notes after them.", "structure": {"cell": {"a": 9.46, "b": 16.065, "c": 4.038}, "sites": [["Rb", "2a", 0, 0, 0], ["Rb", "4g", 0.222, 0.2705, 0], ["Br", "2d", 0, 0.5, 0.5], ["Cl", "4h", 0.0107, 0.1623, 0.5], ["Cl", "4h", 0.0714, 0.6438, 0.5], ["Cl", "4h", 0.2392, 0.4457, 0.5]], "relaxed_in": "r²SCAN+rVV10", "starting_structure": "a calculated one from the Alexandria database"}, "values": {"sites": {"Rb1": {"Vzz_1e21_V_per_m2": -3.02, "asymmetry": 0.61, "isotope": "87Rb", "quadrupole_coupling_size_MHz": 9.76, "highest_NQR_line_MHz": 5.17}, "Rb2": {"Vzz_1e21_V_per_m2": -3.16, "asymmetry": 0.18, "isotope": "87Rb", "quadrupole_coupling_size_MHz": 10.2, "highest_NQR_line_MHz": 5.13}, "Br": {"Vzz_1e21_V_per_m2": -105, "asymmetry": 0.09, "isotope": "79Br", "quadrupole_coupling_size_MHz": 787, "highest_NQR_line_MHz": 394}, "Cl1": {"Vzz_1e21_V_per_m2": -2.42, "asymmetry": 0.92, "Vzz_axis": "along c", "isotope": "35Cl", "quadrupole_coupling_size_MHz": 4.77, "highest_NQR_line_MHz": 2.7}, "Cl2": {"Vzz_1e21_V_per_m2": 28.1, "asymmetry": 0.01, "Vzz_axis": "towards a neighbouring Br", "isotope": "35Cl", "quadrupole_coupling_size_MHz": 55.5, "highest_NQR_line_MHz": 27.8}, "Cl3": {"Vzz_1e21_V_per_m2": 26.7, "asymmetry": 0.0, "Vzz_axis": "towards a neighbouring Br", "isotope": "35Cl", "quadrupole_coupling_size_MHz": 52.7, "highest_NQR_line_MHz": 26.3}}}, "ground_state": {"method": "r²SCAN+rVV10", "program": "dft", "energy_above_hull_meV_per_atom": 73, "magnetic_order": "none"}, "notes_on_the_results": {"notes": ["By Löwdin's projections, Cl1's p orbital along the axis of Vzz holds 1.95 electrons, and the two across it 1.90 each on average; Cl2's p orbital along the axis of Vzz holds 1.46 electrons, and the two across it 1.96 each on average; Cl3's p orbital along the axis of Vzz holds 1.47 electrons, and the two across it 1.96 each on average. These counts move charge from anions to cations, so they compare only between sites with like neighbours, and to about 0.03 electron. In our tests such counts followed large changes of a gradient, but not always those of about 10%.", "Where the asymmetry is near 1, Vzz's sign and axis say little.", "The remaining notes are on the crystal's structure and ground state.", "The crystal's relaxation began in space group P2_1/c with 20 atoms in the primitive cell, and ended within 0.03 Å of the higher symmetry of space group Pbam."]}, "run_times": {"this_property": ["r²SCAN+rVV10 single point with electric field gradients (20 atoms, 64 k-points): 15 s on 16 vCPUs (Intel Xeon).", "r²SCAN+rVV10 single point (20 atoms, 64 k-points): 29 s on 16 vCPUs (Intel Xeon).", "Together these used 12 vCPU-minutes."]}}